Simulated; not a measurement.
{"formula": "Ag2PSe4", "space_group": "Cmcm", "property": "electric field gradients and quadrupole couplings", "method": {"name": "r²SCAN", "program": "dft", "known_error": "In our tests on 74 crystals, 83 quadrupole couplings of various elements lay typically 10% from the measured ones, and within 25% four times in five, though small ones can be far off."}, "notes": ["The gradients are for atoms at rest. Vzz is the tensor's principal value of largest size. A site's number counts its element's sites in the structure's order."], "caution": "Some of these results are doubtful; see the notes after them.", "values": {"sites": {"Ag": {"Vzz_1e21_V_per_m2": -5.17, "asymmetry": 0.38, "Vzz_axis": "towards a neighbouring Se"}, "P": {"Vzz_1e21_V_per_m2": -2.22, "asymmetry": 0.56}, "Se1": {"Vzz_1e21_V_per_m2": 27.6, "asymmetry": 0.24}, "Se2": {"Vzz_1e21_V_per_m2": 43.3, "asymmetry": 0.12}}}, "structure": {"cell": {"a": 7.322, "b": 12.549, "c": 7.362}, "sites": [["Ag", "8g", 0.2069, 0.1707, 0.25], ["P", "4c", 0, 0.878, 0.25], ["Se", "8f", 0, 0.2517, 0.5301], ["Se", "8g", 0.2436, 0.4626, 0.25]], "relaxed_in": "r²SCAN", "starting_structure": "a calculated one from the Alexandria database"}, "ground_state": {"method": "r²SCAN", "program": "dft", "energy_above_hull_meV_per_atom": 102, "magnetic_order": "none"}, "notes_on_the_results": {"notes": ["By Löwdin's projections, Ag's d orbitals hold 9.85 electrons, and dxy + dx²−y² − (dxz + dyz)/2 − dz² is −0.05, with z along the axis of Vzz. These counts move charge from anions to cations, so they compare only between sites with like neighbours, and to about 0.03 electron. A positive imbalance makes Vzz more positive, but uneven p orbitals, which aren't counted, often outweigh it.", "At P, Se1 and Se2, a coarser mesh of k-points may change the gradient by up to a quarter, or by 0.04 × 10²¹ V/m² where it is small."]}, "run_times": {"this_property": ["r²SCAN single point with electric field gradients, 2 runs (14 atoms): 14 s (256 k-points) and 20 s (576 k-points) on 16 vCPUs (AMD EPYC).", "r²SCAN single point (14 atoms, 256 k-points): 20 s on 16 vCPUs (AMD EPYC).", "Together these used 14 vCPU-minutes."]}}